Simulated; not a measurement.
{"formula": "Ti2Mn3Fe", "space_group": "R-3m", "property": "plasma frequency and Fermi velocity", "method": {"name": "r²SCAN", "program": "The DFT code and BoltzTraP2 26.3.1", "known_error": "In our tests on 28 metals, its plasma frequencies missed the measured ones by 13% in the median and were mostly too high, most of all in the magnets Fe and FeSn, at 1.7 and 2.6 times the measured."}, "notes": ["BoltzTraP2 interpolated the bands from 1834 irreducible k-points. The sums over the Fermi surface are at 300 K, without spin–orbit coupling. The plasma frequency is Drude's, unscreened. All electrons are taken to have one mean free path λ, which isn't calculated. Correlations that make electrons heavier are left out.", "These are the figures of the magnetic order that is given, and can change much with that order.", "The remaining notes are on the crystal's structure and ground state.", "r²SCAN puts the magnetic metals Cr, Fe and Co too low in energy beside many of their compounds, so one that has been made can seem unstable, most of all where that element is among its competing phases.", "r²SCAN can give a metal moments that are too large, or that the real one lacks, and can choose the wrong order."], "structure": {"cell": {"a": 4.867, "c": 11.624}, "sites": [["Ti", "6c", 0, 0, 0.375], ["Mn", "9d", 0.5, 0, 0.5], ["Fe", "3a", 0, 0, 0]], "relaxed_in": "r²SCAN", "starting_structure": "a calculated one from the Alexandria database"}, "values": {"plasma_frequency_eV": 2.83, "rms_fermi_velocity_1e5_m_per_s": 2.98, "resistivity_times_mean_free_path_1e-16_ohm_m2": 21.4, "lowest_plasma_frequency_eV": 2.78, "highest_plasma_frequency_eV": 2.91, "resistivity_times_mean_free_path_along_best_axis_1e-16_ohm_m2": 20.2, "resistivity_times_mean_free_path_along_worst_axis_1e-16_ohm_m2": 22.1, "spin_polarisation_of_current_percent": -2}, "ground_state": {"method": "r²SCAN", "program": "dft", "energy_above_hull_meV_per_atom": 50, "magnetic_order": "ferrimagnetic"}, "notes_on_the_results": {"notes": ["The plasma frequency is 2.78 eV in the ab plane and 2.91 along c, with a root mean square of 2.83.", "The resistivity times λ is 22.1 × 10⁻¹⁶ Ω m² in the ab plane and 20.2 along c, with a harmonic mean of 21.4.", "The mean plasma frequency is 1.98 eV for the majority spin and 2.02 eV for the minority spin, which add in squares. In these sums the two spins have 0.35 and 0.11 states per eV and atom, with root-mean-square velocities of 2.38 and 4.35 × 10⁵ m/s. With one relaxation time, the current's spin polarisation is 2%, in favour of the minority spin."]}, "run_times": {"this_property": ["r²SCAN single point with band energies, 9 runs (6 atoms, 11×11×11 k-mesh, spin-polarised): from 10 s (bands at 111 k-points) to 20 s (bands at 611 k-points) on 16 vCPUs (AMD EPYC), summing to 2.5 min.", "BoltzTraP2, band interpolation and Boltzmann transport, 4 runs (6 atoms, 9 bands): from 6 s (111 irreducible k-points) to 23 s (1,834 irreducible k-points) on 4 vCPUs (AMD EPYC), summing to 42 s.", "Together these used 43 vCPU-minutes."]}}